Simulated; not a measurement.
{"formula": "Ca2PdGa12", "space_group": "P4/mmm", "property": "Bader charges", "method": {"name": "r²SCAN, with Bader's analysis of the density", "program": "our DFT code", "known_error": "In our tests on over 100 crystals, our DFT code's and VASP's mean charges of an element differed by 0.01 e in the median, and by about 0.3 e at most, in perchlorates, where our DFT code's match a calculation with all the electrons."}, "notes": ["Sites are numbered by element in the order of the structure's list, and are given only where an element's atoms differ by 0.05 e or more.", "A Bader charge is not an oxidation state: in a salt it's usually smaller, and in an alloy it also counts how the atoms share the space.", "Our own script averages the atoms' charges, and gives any maximum of the density on a bond between two like atoms of a non-metal or metalloid to those atoms.", "Electrons between the atoms, as in an electride, count as an atom's unless the density has a maximum there."], "values": {"mean_charges_e": {"Ca": 1.38, "Pd": -0.97, "Ga": -0.15}, "charges_of_unlike_sites_e": {"Ga1": -0.58, "Ga2": -0.47, "Ga3": 0.14, "Ga4": -0.07}, "mean_basin_volumes_Å3": {"Ca": 14.6, "Pd": 20.1, "Ga": 20.0}}, "structure": {"cell": {"a": 4.263, "c": 15.897}, "sites": [["Ca", "2g", 0, 0, 0.2482], ["Pd", "1a", 0, 0, 0], ["Ga", "2h", 0.5, 0.5, 0.182], ["Ga", "2h", 0.5, 0.5, 0.3353], ["Ga", "4i", 0, 0.5, 0.089], ["Ga", "4i", 0, 0.5, 0.4228]], "relaxed_in": "r²SCAN", "starting_structure": "a calculated one from the Alexandria database"}, "ground_state": {"method": "r²SCAN", "program": "our DFT code", "energy_above_hull_meV_per_atom": 4, "magnetic_order": "none"}, "notes_on_the_results": {"notes": ["The remaining notes are on the crystal's structure and ground state.", "The crystal's relaxation began in space group P4/nbm with 30 atoms in the primitive cell, and ended within 0.03 Å of the higher symmetry of space group P4/mmm."]}, "run_times": {"this_property": ["Our DFT code, r²SCAN single point with Bader charges (15 atoms, 288 k-points): 58 s on 4 vCPUs (Intel Xeon)."]}}